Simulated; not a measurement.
{"material": "amorphous Y₀.₉Al₀.₁O₁.₂₉N₀.₁₄ on 4H-SiC", "family": "amorphous insulators on GaN and silicon carbide", "design": {"channel": "4H-SiC", "host": "Y", "guest": "Al", "share": 0.1, "nitrogen": 0.1}, "what": "one periodic stack of partly crystallised Y₀.₉Al₀.₁O₁.₂₉N₀.₁₄ and 4H-SiC(0001), with two interfaces", "formula": "Al4Y35C120H24N7O60Si120", "method": "Quenched from the melt with the learned potential PET-MAD, and partly relaxed in r²SCAN with the channel's inner planes held. The barriers use this stack's line-up, HSE06 edges for the channel, and dielectric-dependent PBE0 edges for the vibrating glass. The channel is two mirrored halves, whose backs are capped with hydrogen and face each other across a gap.", "check_against_measurements": {"summary": "Barriers for holes were compared with 18 photoemission values from three groups, mostly of simple oxides on GaN. A change of insulator within one group's values was 0.63 eV off, against 1.03 eV for predicting no change, but among the metal oxides alone it was hardly better than predicting no change. Barriers for electrons failed the same check (1.6 eV off, no better than no change), and oxynitrides, the interface's own dipole and the other properties are unchecked.", "properties": {"barrier for holes": {"bar": "missed, with an error in a change of 0.63 eV, where 0.5 was allowed and predicting no change gives 1.03", "least_change_taken_as_resolved": "0.65 eV"}}, "failed": {"barrier for electrons": "an error in a change of 1.63 eV, against a bar of 0.50 and 1.60 for predicting no change"}}, "known_limit": "Against 12 measured cases on GaN and SiC, ten of this method's conduction edges were within about 0.8 eV, as often high as low. MgO's was about 3 eV too low, and that of an oxide of Al and Ti 1.5 eV too high. So a change in the barrier for electrons between insulators was no better than predicting none.", "caveats": ["By our own rule, a cell is partly crystallised if its cations' strongest Bragg peak is over half a perfect crystal's. Glassy ones have 0.15 to 0.4 of it, and some lie between.", "The hybrid's gaps of these glasses can miss those of real films by about 2 eV either way. Silica's is 9.9 eV against a measured 8.9 (Afanas'ev and Stesmans, 2000), and MgO's barriers on GaN are 2.3 eV for holes and 0.1 for electrons, against a measured 1.2 and 2.8 (Supardan and colleagues, 2019)."], "quench_ps": 13.8, "partly_crystallised": true, "strongest_bragg_peak_of_the_cations": 0.531, "barriers_ev": {"electrons": -0.381, "holes": 1.618}, "r2scan_gap_at_one_k_point_ev": 2.2, "largest_force_left_ev_angstrom": 0.079, "structure_from_learned_potential": {"lattice_angstrom": [[9.228, 5.328, 0.0], [-9.228, 5.328, 0.0], [0.0, 0.0, 45.151]], "sites_fractional": [["Si", 0.0058, 0.5105, 0.6073], ["Si", 0.1672, 0.8381, 0.6054], ["Si", 0.9982, 0.0035, 0.6088], ["Si", 0.1653, 0.3386, 0.6088], ["Si", 0.3383, 0.6747, 0.6075], ["Si", 0.3308, 0.1693, 0.6077], ["Si", 0.5028, 0.5014, 0.6071], ["Si", 0.6663, 0.8389, 0.6056], ["Si", 0.4982, 0.0106, 0.6066], ["Si", 0.6704, 0.3393, 0.6067], ["Si", 0.8316, 0.675, 0.6059], ["Si", 0.8306, 0.1706, 0.6082], ["C", 0.17, 0.6725, 0.5925], ["C", 0.331, 0.0048, 0.5924], ["C", 0.1646, 0.1708, 0.5945], ["C", 0.3344, 0.5033, 0.5941], ["C", 0.5009, 0.8421, 0.593], ["C", 0.5002, 0.3338, 0.5934], ["C", 0.6645, 0.6703, 0.5922], ["C", 0.8351, 0.0058, 0.5934], ["C", 0.6678, 0.1723, 0.5927], ["C", 0.8367, 0.5076, 0.5935], ["C", 0.0006, 0.8394, 0.5931], ["C", 0.9992, 0.3387, 0.5945], ["Si", 0.1672, 0.6673, 0.551], ["Si", 0.333, 0.0009, 0.5509], ["Si", 0.1661, 0.1674, 0.5519], ["Si", 0.3333, 0.5003, 0.5518], ["Si", 0.4999, 0.8348, 0.5513], ["Si", 0.4997, 0.333, 0.5514], ["Si", 0.6658, 0.6669, 0.5509], ["Si", 0.8341, 0.0014, 0.5515], ["Si", 0.667, 0.1674, 0.5512], ["Si", 0.8341, 0.5012, 0.5514], ["Si", 0.0001, 0.8347, 0.5512], ["Si", 0.9999, 0.3342, 0.5519], ["C", 0.1667, 0.5, 0.5374], ["C", 0.3333, 0.8333, 0.5374], ["C", 0.1667, 1.0, 0.5374], ["C", 0.3333, 0.3333, 0.5374], ["C", 0.5, 0.6667, 0.5374], ["C", 0.5, 0.1667, 0.5374], ["C", 0.6667, 0.5, 0.5374], ["C", 0.8333, 0.8333, 0.5374], ["C", 0.6667, 1.0, 0.5374], ["C", 0.8333, 0.3333, 0.5374], ["C", 0.0, 0.6667, 0.5374], ["C", 0.0, 0.1667, 0.5374], ["Si", 0.1667, 0.5, 0.4954], ["Si", 0.3333, 0.8333, 0.4954], ["Si", 0.1667, 1.0, 0.4954], ["Si", 0.3333, 0.3333, 0.4954], ["Si", 0.5, 0.6667, 0.4954], ["Si", 0.5, 0.1667, 0.4954], ["Si", 0.6667, 0.5, 0.4954], ["Si", 0.8333, 0.8333, 0.4954], ["Si", 0.6667, 1.0, 0.4954], ["Si", 0.8333, 0.3333, 0.4954], ["Si", 0.0, 0.6667, 0.4954], ["Si", 0.0, 0.1667, 0.4954], ["C", 0.1667, 0.6667, 0.4815], ["C", 0.3333, 0.0, 0.4815], ["C", 0.1667, 0.1667, 0.4815], ["C", 0.3333, 0.5, 0.4815], ["C", 0.5, 0.8333, 0.4815], ["C", 0.5, 0.3333, 0.4815], ["C", 0.6667, 0.6667, 0.4815], ["C", 0.8333, 0.0, 0.4815], ["C", 0.6667, 0.1667, 0.4815], ["C", 0.8333, 0.5, 0.4815], ["C", 0.0, 0.8333, 0.4815], ["C", 0.0, 0.3333, 0.4815], ["Si", 0.1667, 0.6667, 0.4396], ["Si", 0.3333, 0.0, 0.4396], ["Si", 0.1667, 0.1667, 0.4396], ["Si", 0.3333, 0.5, 0.4396], ["Si", 0.5, 0.8333, 0.4396], ["Si", 0.5, 0.3333, 0.4396], ["Si", 0.6667, 0.6667, 0.4396], ["Si", 0.8333, 0.0, 0.4396], ["Si", 0.6667, 0.1667, 0.4396], ["Si", 0.8333, 0.5, 0.4396], ["Si", 0.0, 0.8333, 0.4396], ["Si", 0.0, 0.3333, 0.4396], ["C", 1.0, 0.5, 0.4258], ["C", 0.1667, 0.8333, 0.4258], ["C", 0.0, 0.0, 0.4258], ["C", 0.1667, 0.3333, 0.4258], ["C", 0.3333, 0.6667, 0.4258], ["C", 0.3333, 0.1667, 0.4258], ["C", 0.5, 0.5, 0.4258], ["C", 0.6667, 0.8333, 0.4258], ["C", 0.5, 1.0, 0.4258], ["C", 0.6667, 0.3333, 0.4258], ["C", 0.8333, 0.6667, 0.4258], ["C", 0.8333, 0.1667, 0.4258], ["Si", 1.0, 0.5, 0.3839], ["Si", 0.1667, 0.8333, 0.3839], ["Si", 0.0, 0.0, 0.3839], ["Si", 0.1667, 0.3333, 0.3839], ["Si", 0.3333, 0.6667, 0.3839], ["Si", 0.3333, 0.1667, 0.3839], ["Si", 0.5, 0.5, 0.3839], ["Si", 0.6667, 0.8333, 0.3839], ["Si", 0.5, 1.0, 0.3839], ["Si", 0.6667, 0.3333, 0.3839], ["Si", 0.8333, 0.6667, 0.3839], ["Si", 0.8333, 0.1667, 0.3839], ["C", 0.1667, 0.6667, 0.3699], ["C", 0.3333, 0.0, 0.3699], ["C", 0.1667, 0.1667, 0.3699], ["C", 0.3333, 0.5, 0.3699], ["C", 0.5, 0.8333, 0.3699], ["C", 0.5, 0.3333, 0.3699], ["C", 0.6667, 0.6667, 0.3699], ["C", 0.8333, 0.0, 0.3699], ["C", 0.6667, 0.1667, 0.3699], ["C", 0.8333, 0.5, 0.3699], ["C", 0.0, 0.8333, 0.3699], ["C", 0.0, 0.3333, 0.3699], ["H", 0.1667, 0.6667, 0.3462], ["H", 0.3333, 0.0, 0.3462], ["H", 0.1667, 0.1667, 0.3462], ["H", 0.3333, 0.5, 0.3462], ["H", 0.5, 0.8333, 0.3462], ["H", 0.5, 0.3333, 0.3462], ["H", 0.6667, 0.6667, 0.3462], ["H", 0.8333, 0.0, 0.3462], ["H", 0.6667, 0.1667, 0.3462], ["H", 0.8333, 0.5, 0.3462], ["H", 0.0, 0.8333, 0.3462], ["H", 0.0, 0.3333, 0.3462], ["Si", 0.9967, 0.5018, 0.9988], ["Si", 0.1623, 0.8311, 0.9991], ["Si", 0.0061, 0.0065, 0.0011], ["Si", 0.1672, 0.339, 0.999], ["Si", 0.331, 0.6649, 0.0015], ["Si", 0.3347, 0.1673, 0.001], ["Si", 0.4988, 0.5044, 0.9979], ["Si", 0.6684, 0.8358, 0.0012], ["Si", 0.4953, 0.9967, 0.9982], ["Si", 0.6668, 0.3341, 0.9972], ["Si", 0.8298, 0.6735, 0.9995], ["Si", 0.8358, 0.1675, 0.9984], ["C", 0.1634, 0.6661, 0.0138], ["C", 0.3313, 0.9985, 0.0133], ["C", 0.1699, 0.1719, 0.0144], ["C", 0.334, 0.5006, 0.0144], ["C", 0.4994, 0.8348, 0.0138], ["C", 0.502, 0.3366, 0.0123], ["C", 0.6635, 0.6671, 0.0143], ["C", 0.8367, 0.0029, 0.014], ["C", 0.6651, 0.1663, 0.0118], ["C", 0.8305, 0.5028, 0.0121], ["C", 0.9993, 0.8359, 0.0138], ["C", 0.9985, 0.3362, 0.0131], ["Si", 0.1656, 0.6662, 0.0556], ["Si", 0.3331, 0.9995, 0.0555], ["Si", 0.1673, 0.1678, 0.0559], ["Si", 0.3337, 0.4998, 0.0557], ["Si", 0.4999, 0.8339, 0.0557], ["Si", 0.5009, 0.3344, 0.055], ["Si", 0.6657, 0.6662, 0.0558], ["Si", 0.8342, 0.0008, 0.0558], ["Si", 0.6663, 0.1668, 0.0547], ["Si", 0.8325, 0.5001, 0.0549], ["Si", 0.9999, 0.8337, 0.0557], ["Si", 0.9997, 0.3341, 0.0552], ["C", 0.1667, 0.5, 0.0696], ["C", 0.3333, 0.8333, 0.0696], ["C", 0.1667, 1.0, 0.0696], ["C", 0.3333, 0.3333, 0.0696], ["C", 0.5, 0.6667, 0.0696], ["C", 0.5, 0.1667, 0.0696], ["C", 0.6667, 0.5, 0.0696], ["C", 0.8333, 0.8333, 0.0696], ["C", 0.6667, 1.0, 0.0696], ["C", 0.8333, 0.3333, 0.0696], ["C", 0.0, 0.6667, 0.0696], ["C", 0.0, 0.1667, 0.0696], ["Si", 0.1667, 0.5, 0.1115], ["Si", 0.3333, 0.8333, 0.1115], ["Si", 0.1667, 1.0, 0.1115], ["Si", 0.3333, 0.3333, 0.1115], ["Si", 0.5, 0.6667, 0.1115], ["Si", 0.5, 0.1667, 0.1115], ["Si", 0.6667, 0.5, 0.1115], ["Si", 0.8333, 0.8333, 0.1115], ["Si", 0.6667, 1.0, 0.1115], ["Si", 0.8333, 0.3333, 0.1115], ["Si", 0.0, 0.6667, 0.1115], ["Si", 0.0, 0.1667, 0.1115], ["C", 0.1667, 0.6667, 0.1255], ["C", 0.3333, 0.0, 0.1255], ["C", 0.1667, 0.1667, 0.1255], ["C", 0.3333, 0.5, 0.1255], ["C", 0.5, 0.8333, 0.1255], ["C", 0.5, 0.3333, 0.1255], ["C", 0.6667, 0.6667, 0.1255], ["C", 0.8333, 0.0, 0.1255], ["C", 0.6667, 0.1667, 0.1255], ["C", 0.8333, 0.5, 0.1255], ["C", 0.0, 0.8333, 0.1255], ["C", 0.0, 0.3333, 0.1255], ["Si", 0.1667, 0.6667, 0.1673], ["Si", 0.3333, 0.0, 0.1673], ["Si", 0.1667, 0.1667, 0.1673], ["Si", 0.3333, 0.5, 0.1673], ["Si", 0.5, 0.8333, 0.1673], ["Si", 0.5, 0.3333, 0.1673], ["Si", 0.6667, 0.6667, 0.1673], ["Si", 0.8333, 0.0, 0.1673], ["Si", 0.6667, 0.1667, 0.1673], ["Si", 0.8333, 0.5, 0.1673], ["Si", 0.0, 0.8333, 0.1673], ["Si", 0.0, 0.3333, 0.1673], ["C", 1.0, 0.5, 0.1811], ["C", 0.1667, 0.8333, 0.1811], ["C", 0.0, 0.0, 0.1811], ["C", 0.1667, 0.3333, 0.1811], ["C", 0.3333, 0.6667, 0.1811], ["C", 0.3333, 0.1667, 0.1811], ["C", 0.5, 0.5, 0.1811], ["C", 0.6667, 0.8333, 0.1811], ["C", 0.5, 1.0, 0.1811], ["C", 0.6667, 0.3333, 0.1811], ["C", 0.8333, 0.6667, 0.1811], ["C", 0.8333, 0.1667, 0.1811], ["Si", 1.0, 0.5, 0.2231], ["Si", 0.1667, 0.8333, 0.2231], ["Si", 0.0, 0.0, 0.2231], ["Si", 0.1667, 0.3333, 0.2231], ["Si", 0.3333, 0.6667, 0.2231], ["Si", 0.3333, 0.1667, 0.2231], ["Si", 0.5, 0.5, 0.2231], ["Si", 0.6667, 0.8333, 0.2231], ["Si", 0.5, 1.0, 0.2231], ["Si", 0.6667, 0.3333, 0.2231], ["Si", 0.8333, 0.6667, 0.2231], ["Si", 0.8333, 0.1667, 0.2231], ["C", 0.1667, 0.6667, 0.237], ["C", 0.3333, 0.0, 0.237], ["C", 0.1667, 0.1667, 0.237], ["C", 0.3333, 0.5, 0.237], ["C", 0.5, 0.8333, 0.237], ["C", 0.5, 0.3333, 0.237], ["C", 0.6667, 0.6667, 0.237], ["C", 0.8333, 0.0, 0.237], ["C", 0.6667, 0.1667, 0.237], ["C", 0.8333, 0.5, 0.237], ["C", 0.0, 0.8333, 0.237], ["C", 0.0, 0.3333, 0.237], ["H", 0.1667, 0.6667, 0.2607], ["H", 0.3333, 0.0, 0.2607], ["H", 0.1667, 0.1667, 0.2607], ["H", 0.3333, 0.5, 0.2607], ["H", 0.5, 0.8333, 0.2607], ["H", 0.5, 0.3333, 0.2607], ["H", 0.6667, 0.6667, 0.2607], ["H", 0.8333, 0.0, 0.2607], ["H", 0.6667, 0.1667, 0.2607], ["H", 0.8333, 0.5, 0.2607], ["H", 0.0, 0.8333, 0.2607], ["H", 0.0, 0.3333, 0.2607], ["O", 0.9604, 0.7758, 0.6958], ["O", 0.9666, 0.7981, 0.9111], ["Y", 0.7826, 0.8039, 0.8047], ["Y", 0.5109, 0.2343, 0.6767], ["O", 0.6549, 0.4527, 0.7034], ["Y", 0.9909, 0.6044, 0.8014], ["O", 0.3281, 0.1653, 0.9639], ["O", 0.6727, 0.169, 0.7768], ["O", 0.4799, 0.8828, 0.7565], ["O", 0.9915, 0.2754, 0.8444], ["O", 0.4653, 0.6854, 0.8254], ["Y", 0.4206, 0.0598, 0.7458], ["O", 0.1714, 0.4511, 0.8863], ["O", 0.6827, 0.3507, 0.643], ["Y", 0.836, 0.5324, 0.6714], ["O", 0.9911, 0.5068, 0.9617], ["O", 0.4958, 0.0363, 0.6424], ["O", 0.5085, 0.4914, 0.6431], ["O", 0.8264, 0.0293, 0.6965], ["O", 0.7636, 0.0068, 0.8114], ["Y", 0.6526, 0.5827, 0.7493], ["Y", 0.1585, 0.5045, 0.9345], ["O", 0.3167, 0.7404, 0.9144], ["Y", 0.7508, 0.3327, 0.7346], ["Y", 0.8589, 0.9028, 0.9329], ["O", 0.1812, 0.09, 0.8456], ["N", 0.1534, 0.2892, 0.7766], ["O", 0.5339, 0.3401, 0.8476], ["Y", 0.5948, 0.3213, 0.8013], ["O", 0.4292, 0.5463, 0.7565], ["Y", 0.4961, 0.3402, 0.9305], ["O", 0.7739, 0.7914, 0.8535], ["O", 0.6702, 0.8457, 0.6416], ["O", 0.8367, 0.1589, 0.9625], ["O", 0.825, 0.6863, 0.6418], ["Y", 0.3088, 0.3124, 0.7396], ["Y", 0.7236, 0.0026, 0.7402], ["O", 0.856, 0.5621, 0.7586], ["O", 0.4716, 0.625, 0.8887], ["O", 0.4909, 0.1496, 0.9054], ["Y", 0.9792, 0.2766, 0.6814], ["O", 0.8255, 0.3953, 0.8206], ["Y", 0.344, 0.7247, 0.8672], ["Al", 0.184, 0.1898, 0.9493], ["O", 0.6707, 0.9239, 0.9117], ["N", 0.5955, 0.1206, 0.7085], ["Y", 0.3604, 0.5172, 0.6692], ["Y", 0.3911, 0.0863, 0.8581], ["Y", 0.2934, 0.9252, 0.9272], ["Y", 0.6717, 0.1248, 0.932], ["Y", 0.8983, 0.2336, 0.7996], ["Y", 0.8825, 0.5896, 0.9299], ["Y", 0.7308, 0.3612, 0.8713], ["Y", 0.0579, 0.7109, 0.7323], ["Y", 0.1379, 0.2299, 0.8752], ["O", 0.5201, 0.3167, 0.7552], ["Y", 0.1773, 0.0338, 0.7973], ["N", 0.1687, 0.3391, 0.9614], ["Y", 0.7917, 0.8215, 0.6769], ["O", 0.6761, 0.8374, 0.9653], ["O", 0.1489, 0.5797, 0.8328], ["O", 0.4824, 0.9859, 0.9614], ["O", 0.7726, 0.2018, 0.8882], ["O", 0.9262, 0.438, 0.7018], ["O", 0.5518, 0.7482, 0.6993], ["O", 0.8265, 0.6928, 0.9635], ["O", 0.1795, 0.9199, 0.7547], ["O", 0.9538, 0.5179, 0.8831], ["O", 0.9555, 0.0329, 0.889], ["Al", 0.0908, 0.3861, 0.7461], ["O", 0.3138, 0.141, 0.7076], ["O", 0.1697, 0.834, 0.6426], ["O", 0.6565, 0.5677, 0.8009], ["O", 0.0243, 0.537, 0.6445], ["O", 0.1527, 0.8229, 0.9632], ["O", 0.0306, 0.0277, 0.9638], ["O", 0.8213, 0.1681, 0.6444], ["O", 0.5142, 0.9556, 0.8529], ["O", 0.5019, 0.512, 0.9611], ["O", 0.2249, 0.745, 0.6983], ["Y", 0.1564, 0.9838, 0.6748], ["O", 0.6787, 0.492, 0.9012], ["Y", 0.528, 0.9536, 0.8046], ["Y", 0.5797, 0.5792, 0.8561], ["N", 0.1431, 0.569, 0.7642], ["O", 0.2292, 0.8813, 0.8762], ["O", 0.9956, 0.9931, 0.6458], ["O", 0.16, 0.343, 0.6455], ["Y", 0.7511, 0.0073, 0.8676], ["Al", 0.1919, 0.6951, 0.6602], ["Al", 0.0445, 0.4486, 0.8612], ["O", 0.9989, 0.8142, 0.8134], ["O", 0.3269, 0.6542, 0.9657], ["O", 0.2588, 0.2216, 0.9132], ["N", 0.3402, 0.6835, 0.6452], ["Y", 0.2857, 0.5255, 0.7973], ["O", 0.7564, 0.8215, 0.7562], ["Y", 0.5015, 0.7173, 0.9336], ["O", 0.9057, 0.244, 0.7452], ["Y", 0.3644, 0.6826, 0.7302], ["Y", 0.6038, 0.9688, 0.6721], ["Y", 0.0149, 0.8697, 0.8665], ["N", 0.3997, 0.0771, 0.8042], ["N", 0.2013, 0.4101, 0.711], ["O", 0.3215, 0.157, 0.6442], ["O", 0.6656, 0.3315, 0.9598]]}, "structure_after_r2scan": {"lattice_angstrom": [[9.228, 5.328, 0.0], [-9.228, 5.328, 0.0], [0.0, 0.0, 45.151]], "sites_fractional": [["Si", 0.0037, 0.5039, 0.6066], ["Si", 0.1673, 0.8327, 0.6059], ["Si", 0.9965, 0.9983, 0.6085], ["Si", 0.1631, 0.3324, 0.6083], ["Si", 0.3378, 0.669, 0.6076], ["Si", 0.3298, 0.1642, 0.6082], ["Si", 0.5027, 0.4985, 0.6074], ["Si", 0.666, 0.8353, 0.6061], ["Si", 0.4989, 0.0046, 0.6066], ["Si", 0.6667, 0.3326, 0.6063], ["Si", 0.8311, 0.6681, 0.606], ["Si", 0.8314, 0.1677, 0.6077], ["C", 0.1695, 0.668, 0.5928], ["C", 0.3311, 0.0003, 0.5929], ["C", 0.164, 0.166, 0.5946], ["C", 0.3335, 0.4988, 0.5942], ["C", 0.5004, 0.8369, 0.5931], ["C", 0.4982, 0.3304, 0.5935], ["C", 0.6652, 0.6675, 0.5926], ["C", 0.8338, 0.0014, 0.5935], ["C", 0.6665, 0.1673, 0.5927], ["C", 0.8345, 0.5014, 0.5934], ["C", 0.0004, 0.8343, 0.5935], ["C", 0.9994, 0.335, 0.5937], ["Si", 0.1673, 0.6668, 0.551], ["Si", 0.3329, 0.0002, 0.5511], ["Si", 0.1661, 0.1664, 0.5519], ["Si", 0.3332, 0.4996, 0.5518], ["Si", 0.4999, 0.834, 0.5513], ["Si", 0.4991, 0.3323, 0.5515], ["Si", 0.666, 0.6667, 0.5511], ["Si", 0.8338, 0.0004, 0.5515], ["Si", 0.6666, 0.1665, 0.5511], ["Si", 0.8336, 0.5, 0.5513], ["Si", 0.0002, 0.8338, 0.5513], ["Si", 0.9999, 0.3336, 0.5516], ["C", 0.1667, 0.5, 0.5374], ["C", 0.3333, 0.8333, 0.5374], ["C", 0.1667, 1.0, 0.5374], ["C", 0.3333, 0.3333, 0.5374], ["C", 0.5, 0.6667, 0.5374], ["C", 0.5, 0.1667, 0.5374], ["C", 0.6667, 0.5, 0.5374], ["C", 0.8333, 0.8333, 0.5374], ["C", 0.6667, 1.0, 0.5374], ["C", 0.8333, 0.3333, 0.5374], ["C", 0.0, 0.6667, 0.5374], ["C", 0.0, 0.1667, 0.5374], ["Si", 0.1667, 0.5, 0.4954], ["Si", 0.3333, 0.8333, 0.4954], ["Si", 0.1667, 1.0, 0.4954], ["Si", 0.3333, 0.3333, 0.4954], ["Si", 0.5, 0.6667, 0.4954], ["Si", 0.5, 0.1667, 0.4954], ["Si", 0.6667, 0.5, 0.4954], ["Si", 0.8333, 0.8333, 0.4954], ["Si", 0.6667, 1.0, 0.4954], ["Si", 0.8333, 0.3333, 0.4954], ["Si", 0.0, 0.6667, 0.4954], ["Si", 0.0, 0.1667, 0.4954], ["C", 0.1667, 0.6667, 0.4815], ["C", 0.3333, 0.0, 0.4815], ["C", 0.1667, 0.1667, 0.4815], ["C", 0.3333, 0.5, 0.4815], ["C", 0.5, 0.8333, 0.4815], ["C", 0.5, 0.3333, 0.4815], ["C", 0.6667, 0.6667, 0.4815], ["C", 0.8333, 0.0, 0.4815], ["C", 0.6667, 0.1667, 0.4815], ["C", 0.8333, 0.5, 0.4815], ["C", 0.0, 0.8333, 0.4815], ["C", 0.0, 0.3333, 0.4815], ["Si", 0.1667, 0.6667, 0.4396], ["Si", 0.3333, 0.0, 0.4396], ["Si", 0.1667, 0.1667, 0.4396], ["Si", 0.3333, 0.5, 0.4396], ["Si", 0.5, 0.8333, 0.4396], ["Si", 0.5, 0.3333, 0.4396], ["Si", 0.6667, 0.6667, 0.4396], ["Si", 0.8333, 0.0, 0.4396], ["Si", 0.6667, 0.1667, 0.4396], ["Si", 0.8333, 0.5, 0.4396], ["Si", 0.0, 0.8333, 0.4396], ["Si", 0.0, 0.3333, 0.4396], ["C", 1.0, 0.5, 0.4258], ["C", 0.1667, 0.8333, 0.4258], ["C", 0.0, 0.0, 0.4258], ["C", 0.1667, 0.3333, 0.4258], ["C", 0.3333, 0.6667, 0.4258], ["C", 0.3333, 0.1667, 0.4258], ["C", 0.5, 0.5, 0.4258], ["C", 0.6667, 0.8333, 0.4258], ["C", 0.5, 1.0, 0.4258], ["C", 0.6667, 0.3333, 0.4258], ["C", 0.8333, 0.6667, 0.4258], ["C", 0.8333, 0.1667, 0.4258], ["Si", 1.0, 0.5, 0.3839], ["Si", 0.1667, 0.8333, 0.3839], ["Si", 0.0, 0.0, 0.3839], ["Si", 0.1667, 0.3333, 0.3839], ["Si", 0.3333, 0.6667, 0.3839], ["Si", 0.3333, 0.1667, 0.3839], ["Si", 0.5, 0.5, 0.3839], ["Si", 0.6667, 0.8333, 0.3839], ["Si", 0.5, 1.0, 0.3839], ["Si", 0.6667, 0.3333, 0.3839], ["Si", 0.8333, 0.6667, 0.3839], ["Si", 0.8333, 0.1667, 0.3839], ["C", 0.1667, 0.6667, 0.3699], ["C", 0.3333, 0.0, 0.3699], ["C", 0.1667, 0.1667, 0.3699], ["C", 0.3333, 0.5, 0.3699], ["C", 0.5, 0.8333, 0.3699], ["C", 0.5, 0.3333, 0.3699], ["C", 0.6667, 0.6667, 0.3699], ["C", 0.8333, 0.0, 0.3699], ["C", 0.6667, 0.1667, 0.3699], ["C", 0.8333, 0.5, 0.3699], ["C", 0.0, 0.8333, 0.3699], ["C", 0.0, 0.3333, 0.3699], ["H", 0.1667, 0.6667, 0.3462], ["H", 0.3333, 0.0, 0.3462], ["H", 0.1667, 0.1667, 0.3462], ["H", 0.3333, 0.5, 0.3462], ["H", 0.5, 0.8333, 0.3462], ["H", 0.5, 0.3333, 0.3462], ["H", 0.6667, 0.6667, 0.3462], ["H", 0.8333, 0.0, 0.3462], ["H", 0.6667, 0.1667, 0.3462], ["H", 0.8333, 0.5, 0.3462], ["H", 0.0, 0.8333, 0.3462], ["H", 0.0, 0.3333, 0.3462], ["Si", 0.9987, 0.4997, 0.9994], ["Si", 0.1637, 0.83, 0.9993], ["Si", 0.0039, 0.0022, 0.0012], ["Si", 0.1683, 0.3351, 0.9989], ["Si", 0.3304, 0.662, 0.0015], ["Si", 0.3344, 0.1637, 0.0016], ["Si", 0.4999, 0.4989, 0.9989], ["Si", 0.6684, 0.8329, 0.0013], ["Si", 0.4977, 0.9953, 0.9989], ["Si", 0.6674, 0.3327, 0.9977], ["Si", 0.8312, 0.6691, 0.0], ["Si", 0.8357, 0.1668, 0.9986], ["C", 0.1644, 0.665, 0.014], ["C", 0.3327, 0.9965, 0.0136], ["C", 0.1688, 0.1678, 0.0144], ["C", 0.3346, 0.498, 0.0143], ["C", 0.4996, 0.8318, 0.0138], ["C", 0.5017, 0.3326, 0.0129], ["C", 0.6648, 0.6647, 0.0143], ["C", 0.836, 0.0012, 0.0138], ["C", 0.6662, 0.1652, 0.0121], ["C", 0.832, 0.5002, 0.0126], ["C", 0.9996, 0.8335, 0.0138], ["C", 0.0001, 0.3339, 0.0131], ["Si", 0.1658, 0.6661, 0.0557], ["Si", 0.3332, 0.9989, 0.0556], ["Si", 0.1669, 0.1672, 0.0559], ["Si", 0.3336, 0.4992, 0.0557], ["Si", 0.4998, 0.8332, 0.0557], ["Si", 0.5007, 0.3336, 0.0553], ["Si", 0.6658, 0.6658, 0.0558], ["Si", 0.834, 0.0005, 0.0557], ["Si", 0.6665, 0.1666, 0.0548], ["Si", 0.8328, 0.4997, 0.0551], ["Si", 0.9999, 0.8333, 0.0557], ["Si", 0.0001, 0.3336, 0.0552], ["C", 0.1667, 0.5, 0.0696], ["C", 0.3333, 0.8333, 0.0696], ["C", 0.1667, 1.0, 0.0696], ["C", 0.3333, 0.3333, 0.0696], ["C", 0.5, 0.6667, 0.0696], ["C", 0.5, 0.1667, 0.0696], ["C", 0.6667, 0.5, 0.0696], ["C", 0.8333, 0.8333, 0.0696], ["C", 0.6667, 1.0, 0.0696], ["C", 0.8333, 0.3333, 0.0696], ["C", 0.0, 0.6667, 0.0696], ["C", 0.0, 0.1667, 0.0696], ["Si", 0.1667, 0.5, 0.1115], ["Si", 0.3333, 0.8333, 0.1115], ["Si", 0.1667, 1.0, 0.1115], ["Si", 0.3333, 0.3333, 0.1115], ["Si", 0.5, 0.6667, 0.1115], ["Si", 0.5, 0.1667, 0.1115], ["Si", 0.6667, 0.5, 0.1115], ["Si", 0.8333, 0.8333, 0.1115], ["Si", 0.6667, 1.0, 0.1115], ["Si", 0.8333, 0.3333, 0.1115], ["Si", 0.0, 0.6667, 0.1115], ["Si", 0.0, 0.1667, 0.1115], ["C", 0.1667, 0.6667, 0.1255], ["C", 0.3333, 0.0, 0.1255], ["C", 0.1667, 0.1667, 0.1255], ["C", 0.3333, 0.5, 0.1255], ["C", 0.5, 0.8333, 0.1255], ["C", 0.5, 0.3333, 0.1255], ["C", 0.6667, 0.6667, 0.1255], ["C", 0.8333, 0.0, 0.1255], ["C", 0.6667, 0.1667, 0.1255], ["C", 0.8333, 0.5, 0.1255], ["C", 0.0, 0.8333, 0.1255], ["C", 0.0, 0.3333, 0.1255], ["Si", 0.1667, 0.6667, 0.1673], ["Si", 0.3333, 0.0, 0.1673], ["Si", 0.1667, 0.1667, 0.1673], ["Si", 0.3333, 0.5, 0.1673], ["Si", 0.5, 0.8333, 0.1673], ["Si", 0.5, 0.3333, 0.1673], ["Si", 0.6667, 0.6667, 0.1673], ["Si", 0.8333, 0.0, 0.1673], ["Si", 0.6667, 0.1667, 0.1673], ["Si", 0.8333, 0.5, 0.1673], ["Si", 0.0, 0.8333, 0.1673], ["Si", 0.0, 0.3333, 0.1673], ["C", 1.0, 0.5, 0.1811], ["C", 0.1667, 0.8333, 0.1811], ["C", 0.0, 0.0, 0.1811], ["C", 0.1667, 0.3333, 0.1811], ["C", 0.3333, 0.6667, 0.1811], ["C", 0.3333, 0.1667, 0.1811], ["C", 0.5, 0.5, 0.1811], ["C", 0.6667, 0.8333, 0.1811], ["C", 0.5, 1.0, 0.1811], ["C", 0.6667, 0.3333, 0.1811], ["C", 0.8333, 0.6667, 0.1811], ["C", 0.8333, 0.1667, 0.1811], ["Si", 1.0, 0.5, 0.2231], ["Si", 0.1667, 0.8333, 0.2231], ["Si", 0.0, 0.0, 0.2231], ["Si", 0.1667, 0.3333, 0.2231], ["Si", 0.3333, 0.6667, 0.2231], ["Si", 0.3333, 0.1667, 0.2231], ["Si", 0.5, 0.5, 0.2231], ["Si", 0.6667, 0.8333, 0.2231], ["Si", 0.5, 1.0, 0.2231], ["Si", 0.6667, 0.3333, 0.2231], ["Si", 0.8333, 0.6667, 0.2231], ["Si", 0.8333, 0.1667, 0.2231], ["C", 0.1667, 0.6667, 0.237], ["C", 0.3333, 0.0, 0.237], ["C", 0.1667, 0.1667, 0.237], ["C", 0.3333, 0.5, 0.237], ["C", 0.5, 0.8333, 0.237], ["C", 0.5, 0.3333, 0.237], ["C", 0.6667, 0.6667, 0.237], ["C", 0.8333, 0.0, 0.237], ["C", 0.6667, 0.1667, 0.237], ["C", 0.8333, 0.5, 0.237], ["C", 0.0, 0.8333, 0.237], ["C", 0.0, 0.3333, 0.237], ["H", 0.1667, 0.6667, 0.2607], ["H", 0.3333, 0.0, 0.2607], ["H", 0.1667, 0.1667, 0.2607], ["H", 0.3333, 0.5, 0.2607], ["H", 0.5, 0.8333, 0.2607], ["H", 0.5, 0.3333, 0.2607], ["H", 0.6667, 0.6667, 0.2607], ["H", 0.8333, 0.0, 0.2607], ["H", 0.6667, 0.1667, 0.2607], ["H", 0.8333, 0.5, 0.2607], ["H", 0.0, 0.8333, 0.2607], ["H", 0.0, 0.3333, 0.2607], ["O", 0.9553, 0.7453, 0.6956], ["O", 0.9213, 0.7414, 0.9083], ["Y", 0.7768, 0.762, 0.8044], ["Y", 0.5096, 0.1939, 0.6757], ["O", 0.6482, 0.4129, 0.7037], ["Y", 0.9868, 0.5689, 0.801], ["O", 0.3264, 0.1589, 0.9647], ["O", 0.6668, 0.1334, 0.7783], ["O", 0.4692, 0.8397, 0.7577], ["O", 0.0459, 0.2869, 0.8359], ["O", 0.4277, 0.5724, 0.832], ["Y", 0.41, 0.0163, 0.7451], ["O", 0.1605, 0.4216, 0.886], ["O", 0.671, 0.3343, 0.6426], ["Y", 0.8283, 0.5047, 0.6709], ["O", 0.9942, 0.5008, 0.9624], ["O", 0.4954, 0.0181, 0.643], ["O", 0.5092, 0.4937, 0.6435], ["O", 0.8372, 0.9962, 0.6977], ["O", 0.7555, 0.9678, 0.8132], ["Y", 0.6472, 0.5409, 0.7494], ["Y", 0.1501, 0.4863, 0.9339], ["O", 0.3203, 0.7124, 0.9131], ["Y", 0.7444, 0.2945, 0.7337], ["Y", 0.8572, 0.8699, 0.9332], ["O", 0.1763, 0.0615, 0.8443], ["N", 0.1419, 0.2201, 0.7748], ["O", 0.5302, 0.2943, 0.8474], ["Y", 0.594, 0.2844, 0.8013], ["O", 0.4217, 0.4953, 0.7594], ["Y", 0.4871, 0.3169, 0.9309], ["O", 0.7566, 0.7478, 0.8527], ["O", 0.6637, 0.8381, 0.6425], ["O", 0.8357, 0.1623, 0.9625], ["O", 0.8251, 0.6698, 0.6421], ["Y", 0.3085, 0.2709, 0.739], ["Y", 0.7131, 0.9619, 0.7379], ["O", 0.8537, 0.5208, 0.7574], ["O", 0.4663, 0.5677, 0.8938], ["O", 0.5075, 0.1283, 0.9044], ["Y", 0.9683, 0.2349, 0.6804], ["O", 0.8284, 0.3568, 0.8226], ["Y", 0.3429, 0.661, 0.8679], ["Al", 0.1794, 0.1756, 0.9494], ["O", 0.6624, 0.8797, 0.9111], ["N", 0.5851, 0.07, 0.7091], ["Y", 0.349, 0.4934, 0.6699], ["Y", 0.3789, 0.0472, 0.8577], ["Y", 0.3029, 0.9001, 0.9281], ["Y", 0.674, 0.0798, 0.9304], ["Y", 0.8872, 0.1913, 0.7988], ["Y", 0.8559, 0.5461, 0.9315], ["Y", 0.7161, 0.3074, 0.8734], ["Y", 0.0486, 0.6716, 0.7303], ["Y", 0.1295, 0.1991, 0.8743], ["O", 0.5185, 0.2748, 0.7551], ["Y", 0.1677, 0.001, 0.7965], ["N", 0.1734, 0.3317, 0.9611], ["Y", 0.78, 0.7938, 0.676], ["O", 0.6755, 0.8346, 0.9651], ["O", 0.1443, 0.5725, 0.8353], ["O", 0.4899, 0.9848, 0.962], ["O", 0.782, 0.1547, 0.8845], ["O", 0.9175, 0.4032, 0.7008], ["O", 0.5326, 0.701, 0.7005], ["O", 0.8283, 0.6814, 0.9638], ["O", 0.1712, 0.8675, 0.7558], ["O", 0.937, 0.469, 0.8858], ["O", 0.9485, 0.9975, 0.8871], ["Al", 0.083, 0.3302, 0.7466], ["O", 0.3109, 0.1, 0.7077], ["O", 0.1705, 0.8236, 0.6436], ["O", 0.6676, 0.5286, 0.7998], ["O", 0.0209, 0.5273, 0.6439], ["O", 0.1568, 0.825, 0.9633], ["O", 0.0236, 0.0176, 0.9636], ["O", 0.8304, 0.1718, 0.6435], ["O", 0.4942, 0.8957, 0.8518], ["O", 0.5044, 0.4994, 0.962], ["O", 0.2278, 0.7085, 0.6986], ["Y", 0.1444, 0.9695, 0.674], ["O", 0.6647, 0.4483, 0.9003], ["Y", 0.5192, 0.9246, 0.8036], ["Y", 0.5757, 0.5273, 0.8596], ["N", 0.1304, 0.5055, 0.7675], ["O", 0.215, 0.8742, 0.8825], ["O", 0.9905, 0.9856, 0.6455], ["O", 0.1556, 0.3318, 0.6451], ["Y", 0.7307, 0.9453, 0.8665], ["Al", 0.1836, 0.676, 0.66], ["Al", 0.0367, 0.4241, 0.86], ["O", 0.9922, 0.7817, 0.8136], ["O", 0.3209, 0.6479, 0.9657], ["O", 0.2493, 0.1952, 0.9129], ["N", 0.3409, 0.6758, 0.6459], ["Y", 0.2486, 0.4412, 0.8026], ["O", 0.7389, 0.7779, 0.7565], ["Y", 0.4967, 0.6813, 0.936], ["O", 0.8945, 0.2013, 0.746], ["Y", 0.3487, 0.626, 0.7359], ["Y", 0.5274, 0.881, 0.6728], ["Y", 0.0051, 0.8365, 0.8667], ["N", 0.3915, 0.0401, 0.8044], ["N", 0.1984, 0.3702, 0.7121], ["O", 0.3199, 0.1471, 0.6449], ["O", 0.6677, 0.3378, 0.9605]]}, "definitions": "The barrier for holes is the channel's valence edge less the insulator's, and that for electrons is the insulator's conduction edge less the channel's. By our own rule, the glass's valence edge passes over one filled level for every 20 anions, which in oxides usually puts it 0.2 to 0.7 eV under the highest, and with nitrogen can put it further. Its conduction edge passes over up to as many empty levels that are spread over fewer than ten atoms.", "run_times": ["r²SCAN and HSE06 on the channel's crystal (8 atoms): 8 s on 16 vCPUs (Intel Xeon).", "melt, quench and vibrations of the glass with PET-MAD, 6 runs (102 atoms): 2,428 to 3,088 s each on 4 vCPUs (AMD EPYC).", "r²SCAN relaxation of the glass in the DFT code, 6 runs (102 atoms): 143 to 915 s each on 16 vCPUs (AMD EPYC, Intel Xeon).", "levels of the glass in the DFT code, once with HSE06 and twice with dielectric-dependent PBE0, 6 runs (102 atoms): 200 to 409 s each on 16 vCPUs (AMD EPYC, Intel Xeon).", "melt and quench of the insulator on the channel with PET-MAD, 10 runs (274 atoms): 835 to 1,970 s each on 16 vCPUs (AMD EPYC, Intel Xeon).", "r²SCAN relaxation of the stack in the DFT code, 10 runs (370 atoms): 200 to 392 s each on 16 vCPUs (AMD EPYC, Intel Xeon)."]}